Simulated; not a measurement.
{"formula": "Ir2S3", "space_group": "Pbcn", "property": "point defect", "of": {"defect": "As on S's site", "site": ["S", "8d", 0.1502, 0.1093, 0.391]}, "method": {"name": "HSE06 supercell at one k-point, with the atoms held where r²SCAN left them after a search in PBEsol, and corrected for its size", "program": "VASP 6.6.1, with our DFT code for the band gap and the permittivities, our DFT code for the step to the valence-band top, and pydefect 0.10.1 for the correction", "known_error": "Only two deep acceptors' levels were checked, which were 0.06 and 0.13 eV deeper than measured. Any check of this hybrid's levels against measurement, here or in the notes, used r²SCAN's step from the supercell's highest filled level to the valence-band top. None was repeated with the hybrid's own step, which is used here. That step is calculated in our DFT code, and is taken to be the same in VASP."}, "notes": ["Only the nearest neighbours are listed, so longer bonds may be left out."], "caution": "Some of these results are doubtful; see the notes after them.", "structure": {"cell": {"a": 8.502, "b": 6.027, "c": 6.167}, "sites": [["Ir", "8d", 0.1078, 0.2493, 0.0297], ["S", "4c", 0, 0.5452, 0.25], ["S", "8d", 0.1502, 0.1093, 0.391]], "relaxed_in": "r²SCAN", "starting_structure": "a calculated one from the Materials Project"}, "values": {"host_band_gap_eV": 1.78, "stable_charges": [0, -1], "further_charges_may_be_stable": true, "transition_levels": [{"charges": "0/-1", "above_valence_band_eV": null, "below_conduction_band_eV": null}]}, "ground_state": {"method": "r²SCAN", "program": "our DFT code", "energy_above_hull_meV_per_atom": 0, "magnetic_order": "none"}, "notes_on_the_results": {"notes": ["Charges from +1 to −1 were calculated, in a supercell of 80 atoms whose images lie 12.1 Å apart. There, at one mean-value k-point, away from Γ, VASP relaxed seven defect structures with PBEsol, and then, with r²SCAN, the best at each charge that the defect held. A relaxation stops, often at its first step in the second functional, once it is predicted to gain under 4 meV more in the first or 8 meV in the second, and that gain is counted. One that runs out of steps may have up to 50 meV left. The size correction (after Kumagai and Oba) uses a static permittivity of 16.7 to 18.4 by axis. Of two sites it is on the one that is lowest at a charge of −1, by 0.09 eV in PBEsol. Its other charges were started only there, and on another site its levels may differ.", "VASP then ran HSE06 on three of the defect's structures and on the perfect cell, with the atoms held. Those are the states that were stable in r²SCAN or might become so, and the hybrid hasn't tested any other charge. The valence-band top is the perfect cell's highest level, moved by HSE06's own step from its k-point to the true top, and the gap of 1.8 eV is HSE06's by our DFT code. These values leave out spin–orbit coupling, which narrows the ground state's gap by 0.04 eV. The step from the perfect cell's highest filled level to the valence-band top is 0.34 eV, by two HSE06 runs in our DFT code on r²SCAN's structures: the perfect supercell at its one k-point, and the crystal's own cell on a k-mesh. Having only one k-point shifts that level, usually downwards through the exact exchange, and counting the step from it cancels that error.", "A carrier is widely spread in the hybrid. In so small a cell its exchange with itself and the size correction then make its level too deep, so that isn't settled. In our tests such acceptors came out 0.15 to 0.35 eV deeper than measured.", "A charge of +1 isn't counted, since its last carriers may belong to the host, and stay near the defect only in so small a cell. But it may be a real state of the defect.", "As the Fermi level rises through the gap, the defect's charge seems to go from +1 to 0, then −1. (+1/0) isn't settled, and came out 0.15 eV above the valence-band top and 1.63 eV below the conduction-band bottom. (0/−1) isn't settled, and came out 0.17 eV above the valence-band top and 1.61 eV below the conduction-band bottom.", "Counting from the valence-band top, the study from r²SCAN's energies, in the same gap, has (0/−1) shallow, about 0.037 eV from the valence-band top by a hydrogen-like model.", "At a charge of −1, it has 4 Ir at 2.39 to 2.44 Å, where S had 4 Ir at 2.35 to 2.41 Å. At a charge of 0, with one unpaired electron and 53% of the atoms' spin on three Ir, one As and one S, it has 4 Ir at 2.37 to 2.49 Å, where S had 4 Ir at 2.35 to 2.41 Å. At a charge of +1, it has 4 Ir at 2.33 to 2.57 Å, where S had 4 Ir at 2.35 to 2.41 Å.", "At a charge of 0 a carrier has a wide orbital, which in so small a cell gains up to 0.10 eV too much by exchange with itself, so it may be bound that much less.", "Another form of this crystal is 1 meV per atom lower, so this one may be unstable to a distortion that this supercell can't hold.", "The remaining notes are on the crystal's structure and ground state.", "At its size, the gap in r²SCAN is typically 20 to 40% too narrow, by our tests, and can be under half the real one."]}, "run_times": {"this_property": ["Our DFT code, r²SCAN single point (20 atoms, 36 k-points): 16 s on 4 vCPUs (AMD EPYC).", "Our DFT code, HSE06 single point with band energies (20 atoms, 64 k-points, bands at 3 k-points): 4.0 min on 16 vCPUs (AMD EPYC).", "Our DFT code, r²SCAN single point with band energies (20 atoms, 64 k-points, bands at 4 k-points): 18 s on 4 vCPUs (AMD EPYC).", "Our DFT code, r²SCAN DFPT Γ-point phonons, permittivity and Born charges with their ground state (20 atoms, 72 k-points, further k-points of its own for the field's response): 2.4 min on 16 vCPUs (AMD EPYC).", "pydefect, finite-size charge corrections, 9 runs: 2 to 3 s each on 4 vCPUs, summing to 20 s.", "Our DFT code, HSE06 single point of the perfect supercell for the step to the valence-band top (80 atoms, 1 k-point): 42 s on 16 vCPUs (Intel Xeon).", "Our DFT code, HSE06 single point with band edges for the step to the valence-band top (20 atoms, 48 k-points): 38 s on 16 vCPUs (Intel Xeon).", "Its runs, timed or not, include those on the perfect crystal, and the semilocal search for the defect's structures."]}}